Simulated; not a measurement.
{"formula": "Ba2AgZn3Sn4", "space_group": "P-4m2", "property": "plasma frequency and Fermi velocity", "method": {"name": "r²SCAN", "program": "The DFT code and BoltzTraP2 26.3.1", "known_error": "In our tests on 28 metals, its plasma frequencies missed the measured ones by 13% in the median and were mostly too high, most of all in the magnets Fe and FeSn, at 1.7 and 2.6 times the measured."}, "notes": ["BoltzTraP2 interpolated the bands from 9744 irreducible k-points. The sums over the Fermi surface are at 300 K, without spin–orbit coupling. The plasma frequency is Drude's, unscreened. All electrons are taken to have one mean free path λ, which isn't calculated. Correlations that make electrons heavier are left out."], "structure": {"cell": {"a": 4.781, "c": 11.319}, "sites": [["Ba", "2g", 0, 0.5, 0.2444], ["Ag", "1a", 0, 0, 0], ["Zn", "1b", 0.5, 0.5, 0], ["Zn", "2g", 0, 0.5, 0.6344], ["Sn", "1c", 0.5, 0.5, 0.5], ["Sn", "1d", 0, 0, 0.5], ["Sn", "2g", 0, 0.5, 0.8711]], "relaxed_in": "r²SCAN", "starting_structure": "a calculated one from the Alexandria database"}, "values": {"plasma_frequency_eV": 3.71, "rms_fermi_velocity_1e5_m_per_s": 7.05, "resistivity_times_mean_free_path_1e-16_ohm_m2": 26.7, "lowest_plasma_frequency_eV": 3.14, "highest_plasma_frequency_eV": 3.96, "resistivity_times_mean_free_path_along_best_axis_1e-16_ohm_m2": 23.4, "resistivity_times_mean_free_path_along_worst_axis_1e-16_ohm_m2": 37.1}, "ground_state": {"method": "r²SCAN", "program": "dft", "energy_above_hull_meV_per_atom": 7, "magnetic_order": "none"}, "notes_on_the_results": {"notes": ["The plasma frequency is 3.96 eV in the ab plane and 3.14 along c, with a root mean square of 3.71. On their own k-mesh, these sums have 0.27 states per eV and atom at the Fermi level.", "The resistivity times λ is 23.4 × 10⁻¹⁶ Ω m² in the ab plane and 37.1 along c, with a harmonic mean of 26.7."]}, "run_times": {"this_property": ["r²SCAN single point with band energies (10 atoms, 192 k-points, bands at 40 k-points): 21 s on 4 vCPUs (AMD EPYC).", "r²SCAN single point with band energies, 17 runs (10 atoms, 192 k-points): from 16 s (bands at 92 k-points) to 97 s (bands at 1,949 k-points) on 16 vCPUs (AMD EPYC), summing to 16 min.", "BoltzTraP2, band interpolation and Boltzmann transport, 5 runs (10 atoms, 6 bands): from 6 s (40 irreducible k-points) to 24 s (1,350 irreducible k-points) on 4 vCPUs (AMD EPYC), summing to 60 s.", "BoltzTraP2, band interpolation and Boltzmann transport, 2 runs (10 atoms, 6 bands): 82 s (3,570 irreducible k-points) and 7.9 min (9,744 irreducible k-points) on 32 vCPUs (AMD EPYC).", "Together these used 9.3 vCPU-hours."]}}